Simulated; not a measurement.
{"formula": "C8H5FO4", "space_group": "P2_1/m", "property": "band gap", "method": {"name": "HSE06, without phonons or spin–orbit coupling, but for the values that name the coupling", "program": "dft", "known_error": "In our tests on crystals of molecules or rare-gas atoms, HSE06's gap was 2 to 4.6 eV narrower than our G₀W₀'s and 3.8 narrower than one measured band gap, though 0.3 above one edge of absorption."}, "notes": ["Coordinates of k are in the reciprocal axes of the conventional cell."], "values": {"band_gap_eV": 4.1, "gap_type": "indirect", "valence_top_at": "zone-boundary point k = (0.5, 0, 0)", "conduction_bottom_at": "zone-boundary point k = (0, 0, 0.5)", "least_direct_gap_eV": 4.31, "least_direct_gap_at": "zone-boundary point k = (0, 0, 0.5)", "band_gap_with_spin_orbit_eV": 4.1}, "structure": {"cell": {"a": 3.581, "b": 16.053, "c": 6.178, "beta": 93.38}, "sites": [["C", "2e", 0.0542, 0.25, 0.0582], ["C", "2e", 0.3472, 0.25, 0.657], ["C", "4f", 0.1253, 0.1742, 0.9624], ["C", "4f", 0.2729, 0.175, 0.7581], ["C", "4f", 0.3609, 0.0971, 0.644], ["H", "2e", 0.4663, 0.25, 0.5008], ["H", "4f", 0.0674, 0.1165, 0.0449], ["H", "4f", 0.358, 0.5212, 0.6564], ["O", "4f", 0.2709, 0.0283, 0.7427], ["O", "4f", 0.4887, 0.5988, 0.5305], ["F", "2e", 0.9049, 0.25, 0.2521]], "relaxed_in": "r²SCAN+rVV10", "starting_structure": "a measured one from the Crystallography Open Database"}, "ground_state": {"method": "r²SCAN+rVV10", "program": "dft", "energy_above_hull_meV_per_atom": 186, "band_gap_eV": 3.29, "magnetic_order": "none"}, "notes_on_the_results": {"notes": ["Spin–orbit coupling doesn't change the gap in r²SCAN on this structure, and so is taken not to change HSE06's.", "The remaining notes are on the crystal's structure and ground state.", "Its volume ends 8% smaller than in the measured structure from which it began. The calculation leaves out thermal and zero-point expansion."]}, "run_times": {"this_property": ["HSE06 single point with band energies (36 atoms, 18 k-points, bands at 8 k-points): 15 s on 16 vCPUs (AMD EPYC).", "r²SCAN single point (36 atoms, 30 k-points): 11 s on 4 vCPUs (AMD EPYC).", "r²SCAN single point (36 atoms, 108 k-points): 12 s on 16 vCPUs (AMD EPYC).", "r²SCAN single point with band energies, 3 runs (36 atoms, 30 k-points): from 6 s (bands at 21 k-points) to 17 s (bands at 80 k-points) on 16 vCPUs (AMD EPYC), summing to 31 s.", "r²SCAN+SOC single point with band energies (36 atoms, 30 k-points, with a search for the band edges over many further k-points): 22 s on 16 vCPUs (AMD EPYC).", "Together these used 22 vCPU-minutes.", "Of these, the runs added for a study of the band edges with spin–orbit coupling (methods run: r²SCAN, r²SCAN+SOC) used 18 vCPU-minutes.", "A calculation may also rest on runs that weren't added for it."]}}